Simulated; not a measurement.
{"fragment": "RuI2", "formula": "RuI2", "face": "Ru(0001)", "about": "Part of a network of reactions for the thermal atomic layer deposition of Ru on itself. The slab was cut from the crystal at rev-vdW-DF2's lattice (a = 2.711, c = 4.276 Å), and is 6.4 Å thick, with its lowest 50% of atoms held. In rev-vdW-DF2's tests of this slab with Cl, CO and an adatom, a finer k-mesh than the energies' moved an energy of adsorption by up to 0.01 eV (0.5%), a wider cell (where the site was the same) by 0.01 eV (0.6%), and more held layers by 0.07 eV (3.3%), where the percentages are of those energies' mean size.", "method": "Plane-wave PAW DFT. rev-vdW-DF2 made the structures and vibrations, from starts that learned potentials proposed, and r²SCAN+rVV10, optB88-vdW and RPBE are single points on those structures. optB88-vdW is close kin to rev-vdW-DF2, so their agreement shows little, and RPBE has no dispersion, so it binds large fragments too weakly. A star marks what is adsorbed. Each fragment is alone in its cell on a clean face, where a film that grows is crowded and rough. Energies are electronic, with no zero-point energy unless they say so. The slab is Ru64, with its lowest 32 atoms held, in a cell of 1.02 nm² by 22.5 Å, with a dipole correction. Its k-mesh is 2×2 shifted for structures and 3×3 shifted for energies, which are extrapolated from a Gaussian smearing of 0.2 eV. Each energy had a search for lower electronic states. rev-vdW-DF2's also tested for a magnet, and the other methods have spin only where it found one. Free molecules and solids were relaxed in rev-vdW-DF2 too, in cells and meshes of their own, and each method has one cutoff for them and the slab. Atoms count as bonded within 1.22 times the sum of their covalent radii plus 0.1 Å, and hollows of different stacking aren't told apart. Wavenumbers are with the slab held still, so by the reduced mass the stretch of a bond to one of its atoms is too low, by up to about half where that atom is much the lighter.", "search": "The learned potential PET-MAD relaxed 48 starts, which were made by docking it at random sites. It then tried 32 changes to the lowest. Another learned potential relaxed 48 more starts. DFT relaxed 5 of the proposed structures.", "known_errors": ["Against 9 binding energies of H, O and small molecules on Ru, Rh and Ir, derived from measurements, the mean absolute error was 0.33 eV (29% of the mean size) in rev-vdW-DF2, 0.49 (43%) in r²SCAN+rVV10, 0.33 (29%) in optB88-vdW and 0.29 (25%) in RPBE. In rev-vdW-DF2, all of them were too strong. RPBE's error is mostly that of NH₃ and two alkanes, which it binds too weakly or not at all. In rev-vdW-DF2, 7 differences between them of over 0.2 eV (0.61 on average) were 25% off, and 100% had the right sign. So rev-vdW-DF2 missed our pass mark (0.2 eV and 25%, with differences under 50% off and 85% right in sign). Trends between faces are barely tested. No measured case had a halogen, a precursor or a large ligand, or was on Mo or a compound.", "In all 26 whole reactions that were checked against tabulated enthalpies (of metal halides, carbonyls and RuO₄), all four methods put the way from the gaseous precursor to the film too far uphill, by a mean 1.6 to 1.9 eV a molecule (47% to 57% of the mean size). Their spread doesn't show this error, and how it's shared among the steps is unknown.", "A random 75 early fragments were searched again, about three times as hard and from another seed. In rev-vdW-DF2 that found a state over 0.1 eV lower (3% of a mean formation energy) in 6 of them, by at most 0.8 eV. The larger ones among them had had about 50 to 65 starts on PET-MAD, where later ones have 112."], "first_starts_that_became_something_else_on_PET-MAD": {"RuI* + I*": 11, "Ru* + 2 I*": 9}, "formation_energy_eV": {"reaction": "Ru(solid) + 2 HI(g) → RuI2* + H2(g)", "rev-vdW-DF2": -3.23, "r²SCAN+rVV10": -3.63, "optB88-vdW": -3.25, "RPBE": -2.1, "range": "1.53 eV, 50% of their mean size (0.40 eV without RPBE)", "signs": "agree"}, "in_rev-vdW-DF2": {"bonded": "Ru to 4 Ru; I to 2 Ru (×2)", "bonds_to_the_slab_Å": {"Ru1–Ru(s)": [2.36, 2.39, 2.9, 3.03], "I2–Ru(s)": [2.71, 2.8], "I3–Ru(s)": [2.69, 2.76]}, "own_bonds_Å": {"Ru1–I2": 2.76, "Ru1–I3": 2.74}, "bader_charge_e": -0.26, "bader_charges_e": {"Ru1": 0.04, "I2": -0.16, "I3": -0.15}, "work_function_eV": {"clean": 5.3, "with_it": 4.57}, "d_band_centre_of_the_bonded_atoms_when_clean_eV": -1.46, "largest_move_of_a_slab_atom_Å": 0.17, "wavenumbers_cm-1": "38 55 61 71 107 111 122 154 178", "poses_and_their_eV_above_it_on_the_structures_mesh": [["Ru to 4 Ru; I to 2 Ru (×2)", 0.0], ["Ru to 4 Ru; I to 2 Ru (×2)", 0.05], ["Ru to 4 Ru; I to 1 Ru; I to 3 Ru", 0.08], ["Ru to 4 Ru; I to 3 Ru; I to 1 Ru", 0.08]], "structure_Å": "Ru1 0.00 0.00 1.86; I2 2.70 0.13 2.43; I3 -2.69 -0.03 2.40; Ru(s) -1.96 -1.15 0.06; Ru(s) -0.60 1.39 0.02; Ru(s) 0.82 -1.23 0.02; Ru(s) 2.08 1.25 0.05; Ru(s) 3.45 -1.13 0.04; Ru(s) -3.33 1.24 0.03"}, "run_times": ["a search for a fragment's poses with the learned potential PET-MAD (67 atoms): 118 s on 16 vCPUs (AMD EPYC).", "relaxations with a learned potential, and not DFT (67 atoms): 9 s on one shared H100.", "rev-vdW-DF2 relaxation of a slab, 6 runs (64 to 67 atoms): 29 to 259 s each on 16 vCPUs (AMD EPYC).", "rev-vdW-DF2 single point on a slab, with a search for lower electronic states, 4 runs (64 to 67 atoms): 16 to 362 s each on 16 vCPUs (AMD EPYC).", "r²SCAN+rVV10 single point on a slab, with a search for lower electronic states, 2 runs (64 to 67 atoms): 130 to 207 s each on 16 vCPUs (AMD EPYC).", "optB88-vdW single point on a slab, with a search for lower electronic states, 2 runs (64 to 67 atoms): 32 to 58 s each on 16 vCPUs (AMD EPYC).", "RPBE single point on a slab, with a search for lower electronic states, 2 runs (64 to 67 atoms): 24 to 58 s each on 16 vCPUs (AMD EPYC).", "rev-vdW-DF2 force constants of an adsorbate by finite differences in the DFT code (67 atoms): 297 s on 16 vCPUs (AMD EPYC)."]}